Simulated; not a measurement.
{"property": "adsorption energy", "adsorbate": "Hacac", "adsorbate_name": "acetylacetone (enol)", "adsorbate_formula": "C5H8O2", "surface": "bare IrO₂(110)", "series": ["Adsorption of Hacac on the bare (110) faces of rutile oxides, changing the metal"], "definition": "The energy of the slab with one adsorbate, less those of the relaxed clean slab and the free adsorbate, so that a negative one means binding. It has no zero-point, thermal or spin–orbit term.", "method": "Plane-wave PAW DFT, with a dipole correction and Gaussian smearing of 0.2 eV, extrapolated to none. r²SCAN+rVV10 relaxed the slabs at a cutoff of 570 eV with a shifted 2×2 mesh, and their energies are single points with a Γ-centred 3×3 mesh. rev-vdW-DF2 and vdW-DF2 each relaxed the lowest structure and its references again, with no search of its own (so a looser form may be lower in it) and with the slab scaled to its own lattice, at 510 eV (570 for vdW-DF2). The free adsorbate is in a box, at Γ with 0.01 eV of smearing, relaxed from a conformer that the learned potential OrbMol chose. The DFT code's cutoffs are the middle of a smooth edge, and its single points have its search for lower electronic states. The slab's runs have no spin.", "slab": "The slab was cut from the bulk crystal, with 3 trilayers. The lowest is held at the bulk's places. Its cell has 72 O and 36 Ir, and one adsorbate on one side, which is 0.83 per nm².", "search": "The learned potential PET-MAD with D3 and another learned potential proposed poses from 240 starts and 48 further moves. DFT took a few steps in 12 trials, and went on to relax 5. The search was for the whole molecule, and didn't look for its reactions, whose products may lie much lower. Starts were put in contact, so a barrier may lie between the gas and a structure here.", "known_errors": "Against 5 measured energies of small molecules on RuO₂, IrO₂ and TiN, r²SCAN+rVV10 failed our check. It missed them by 0.47 eV on average (41% of their mean), mostly binding too strongly. The other methods' errors in the energies were 31% in rev-vdW-DF2, 17% in vdW-DF2 and 36% in RPBE. Against the RPA on its own structures, on Cu, Ru, Mo and TiN, r²SCAN+rVV10 bound molecules more strongly by 0.42 eV on average (44%, in 38 cases), and atoms and radicals by 0.45 eV (12%, in 17). rev-vdW-DF2 did so by 21% and 13%. In 70 random cases, two searches that were at least as thorough as this one differed by over 0.05 eV in five (by up to 1.2 eV, or about 50%), and in a sixth only one of them found a minimum with the molecule whole. So a lower structure is missed in a few per cent or more. In 25 cases, 1.3 to 2 times the area moved the energy by 0.02 eV on average (1%), and 0.19 at most. On ten metallic faces two more held layers moved CO's and O's energies by 0.06 eV on average (2%), and by 0.13 at most.", "notes": ["This thin slab shears by about 0.2 Å across its rows, which a thick one may not."], "adsorption_energy_eV": {"r²SCAN+rVV10": -3.63, "rev-vdW-DF2": -3.12, "vdW-DF2": -2.2}, "agreement": "The 3 functionals agree on the sign. They span 1.43 eV, or 39% of r²SCAN+rVV10's value.", "lower_product_from_another_start": {"about": "So in r²SCAN+rVV10 the whole adsorbate is at best metastable. The barrier to this wasn't calculated and may be high, and other products may lie lower.", "binding": "It is split into C5H7O2 (bonded to the surface's Ir) and H (bonded to the surface's O). Within the adsorbate 1 C–H bond opened.", "energy_from_the_same_zero_eV": {"r²SCAN+rVV10": -4.42, "rev-vdW-DF2": -3.84, "vdW-DF2": -3.0}}, "in_r²SCAN+rVV10": {"geometry": {"about": "A bond here is a distance within 0.4 Å of the sum of two covalent radii, or 0.3 Å with H.", "binding": "1 of its C is bonded to 1 Ir of the surface; 1 of its O is bonded to 1 Ir of the surface; 1 of its C is bonded to 1 O of the surface. It donates 1 hydrogen bond. Within the adsorbate 1 O–H bond opened and 1 O–H bond formed.", "bonds_to_the_surface": {"adsorbate C (which had bonds to 2 C and 1 H) to surface Ir (which had 5 O among its neighbours)": {"ang": [2.08], "bond_index_ICOBI": [0.67]}, "adsorbate O (which had bonds to 1 C and 1 H) to surface Ir (which had 5 O among its neighbours)": {"ang": [2.05], "bond_index_ICOBI": [0.39]}, "adsorbate C (which had bonds to 2 C and 1 O) to surface O (which had bonds to 2 Ir)": {"ang": [1.46], "bond_index_ICOBI": [0.88]}}, "hydrogen_bonds_ang": [{"adsorbate O–H···O": 1.77}], "height_of_its_lowest_O_over_the_outermost_O_ang": 0.77, "largest_move_in_the_slab_but_for_H_ang": {"O": 0.22}, "shortest_distance_to_its_periodic_images_ang": 6.18}, "parts_of_the_energy_eV": {"straining_the_slab": 0.75, "straining_the_adsorbate": 4.29, "between_its_periodic_images_without_the_slab": 0.0, "joining_the_two_in_those_shapes": -8.67}, "rVV10's_term_within_the_whole_eV": -0.65, "bader_charges_e": {"net_on_the_adsorbate's_atoms": 0.42, "at_its_closest_bonds_before_and_after": {"adsorbate C (which had bonds to 2 C and 1 H)": [-0.05, -0.15], "adsorbate O (which had bonds to 1 C and 1 H)": [-1.2, -1.14], "surface Ir (which had 5 O among its neighbours)": [1.64, 1.6], "adsorbate C (which had bonds to 2 C and 1 O)": [0.91, 1.02]}}, "dipole_of_the_free_adsorbate_debye": 3.12, "work_function_clean_and_covered_eV": [6.08, 5.19], "d_band_centre_of_the_clean_site_from_the_fermi_level_eV": {"Ir": -1.92}, "structure": {"about": "In Å, from the slab's nearest atom, with z along the outward normal.", "cell_ang": [[11.395, 0.0, 0.0], [-4.374, 10.522, 0.0], [0.0, 0.0, 30.0]], "adsorbate": ["C 1.26 0.01 2.03", "C 0.36 0.84 1.13", "O -0.81 1.10 1.84", "C 1.12 2.22 0.75", "C 0.30 3.37 1.28", "C 0.63 3.85 2.64", "O -0.63 3.98 0.70", "H 2.20 -0.21 1.54", "H 0.75 -0.93 2.26", "H 1.44 0.56 2.95", "H 2.03 2.21 1.35", "H -0.11 4.56 3.00", "H 0.75 3.02 3.33", "H 1.61 4.36 2.57", "H -1.52 1.43 1.24"], "nearest_atoms_of_the_slab": ["O 0.00 0.00 0.00", "O -2.67 1.62 -0.10", "Ir -0.91 4.18 -1.32", "Ir 1.66 2.43 -1.25", "O 2.62 -1.92 -0.08", "O -0.31 2.31 -1.46", "Ir -1.41 0.72 -1.30", "O 1.06 4.32 -1.31", "O 2.35 0.56 -1.27", "O -1.56 6.07 -1.19", "O 3.65 2.57 -1.15", "O -2.92 4.07 -1.29", "Ir 1.30 -1.06 -1.25", "O 3.45 5.09 -0.08", "O 0.85 6.85 -0.10", "O -2.46 -0.93 -1.16", "Ir -4.02 2.46 -1.26", "Ir 4.32 0.70 -1.35", "O -0.06 -0.20 -2.47", "O 0.18 -2.69 -1.16"]}}, "as_the_other_functionals_relaxed_it": {"rev-vdW-DF2": {"lattice_longer_by_percent": 0.6, "bond_from_its_C_to_Ir_ang": 2.09}, "vdW-DF2": {"lattice_longer_by_percent": 3.3, "bond_from_its_C_to_Ir_ang": 2.15}}, "orbital_levels_from_the_vacuum_eV": {"about": "An empty level within 1.2 eV of the vacuum is left out.", "r²SCAN+rVV10": {"free_adsorbate": {"highest_filled": -6.14, "lowest_empty": -2.11}}}, "runs_below": "They are those on the slab with its adsorbate, and any that ran out of memory. The references' had like inputs, and are left out with their warnings. The first steps were stopped after six on purpose, which the DFT code can call a failure.", "run_times": ["relaxations with a learned potential, and not DFT (123 atoms): 32 s on one shared H100.", "search for poses with the learned potential PET-MAD-S 1.6.0 and D3 (123 atoms): 1,750 s on 16 vCPUs (AMD EPYC).", "r²SCAN+rVV10 first steps from several poses in the DFT code, 4 runs (123 atoms): 523 to 1,501 s each on 8 vCPUs (AMD EPYC, Intel Xeon).", "r²SCAN+rVV10 relaxation, 5 runs (123 atoms): 258 to 2,081 s each on 8 vCPUs (AMD EPYC, Intel Xeon).", "r²SCAN+rVV10 single point, 2 runs (123 atoms): 635 to 787 s each on 16 vCPUs (AMD EPYC, Intel Xeon).", "rev-vdW-DF2 relaxation, 2 runs (123 atoms): 369 to 482 s each on 8 vCPUs (Intel Xeon).", "rev-vdW-DF2 single point, 2 runs (123 atoms): 68 s each on 16 vCPUs (AMD EPYC).", "vdW-DF2 relaxation, 2 runs (123 atoms): 944 to 1,007 s each on 8 vCPUs (Intel Xeon).", "vdW-DF2 single point, 2 runs (123 atoms): 124 to 136 s each on 16 vCPUs (Intel Xeon)."]}